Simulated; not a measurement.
{"material": "HfAl", "space_group": "Cmcm (63)", "method": "Plane-wave PAW DFT in our DFT code, on a perfect, fully ordered crystal, which may really be disordered, or stable only at another pressure or temperature. The main method, r²SCAN, relaxed it at 0 K within its space group, and searched its primitive cell for a lower electronic or magnetic state. Its Fermi surface is in r²SCAN, PBEsol, LAK (the meta-GGA of Lebeda, Aschebrock and Kümmel), HSE06 and r²SCAN with spin–orbit coupling, all from that structure and any moments, with no further search. Spin–orbit coupling is left out unless it's named. The interpolated bands were cut into sheets at a row of energies, for a thermal mean at 295 K, and Chambers's formula was summed over the electrons' semiclassical orbits on them, without magnetic breakdown. Except in any section on phonons, the scattering isn't calculated. Every state is assumed to have either the same mean free path λ or the same relaxation time, whose size then cancels from the weak-field Hall coefficient.", "definitions": "The Hall tensor R is that of E = (R B) × J, and is negative for electrons. Its mean is a third of its trace. The Hall density is 1/|eR|, from that mean, and counts the carriers only for a single round pocket. ρλ is the resistivity times an equal path, and its mean is that of the mean conductivity. The Hall mobility is the size of the mean R over the mean resistivity, so in an anisotropic metal it mixes directions. It's left out where the anisotropy is extreme, or puts it above the mobility for every choice of axes. The ballistic conductance is per area of the named plane. x lies along a, y in the plane of a and b, and z at right angles to both.", "tests": "Our tests, as shares of a Hall tensor's largest component (or of 0.5e-10 m³/C, if that is more), for assumed scattering: in the main method, finer meshes and sheets moved about 4,000 metals' tensors at 0 K by a median 0.3%, about one in 100 by over 10%, and the worst by 56%. Our own sum over the triangles stands in for the orbits where the usual sheets failed, where ρλ differs over tenfold between directions, or where the tensors at 0 and 295 K lie very far apart. In PBEsol, VASP with BoltzTraP2 repeated 131 cells of up to 8 atoms within a median 2.5% for equal paths and 5% for equal times, though a tenth were over about 20% off, and the worst 73%. The finer settings moved the mean transverse magnetoresistance at 100 T nm by a median 0.3% of itself and up to 20%, where it's over 0.001%. HSE06's k-mesh is twice as coarse as the others', and neither it nor the phonons' meshes were tested.", "lab_check": "Our Hall coefficients missed their lab check, which was fixed beforehand for equal paths. In 15 nonmagnetic compounds at room temperature, two of them silicides and none an aluminide, the main method's differed from the measured ones by a median 59%, with one sign wrong, and 5 of 14 elements' signs were wrong too. For equal times the compounds' differed by 57%, with no sign wrong. With the phonons' own scattering they differed by 39%, with no sign wrong, in the 14 that gave a value. Most of the measurements are of films or were read off figures, and three doubtful ones were left out. Other studies of three of our worst misses, which we looked for only afterwards, differ from those used by up to tenfold and lie nearer to ours, so these figures may overstate our errors up to twofold.", "series": ["The Al–Hf system: Hall coefficients", "Crystals in Cmcm with 2 Al and 2 X in the primitive cell: Hall coefficients", "Crystals in Cmcm with 2 Hf and 2 X in the primitive cell: Hall coefficients"], "doubts": ["Some of these results are doubtful; see the notes after them."], "with_the_phonons'_scattering": {"method": "The linearised Boltzmann equation was solved at 295 K, at each functional's own 0 K lattice and without spin–orbit coupling, with harmonic phonons and their couplings from density-functional perturbation theory. It leaves out thermal expansion, anharmonicity, defects and all other scattering. The mean free path is ρλ over the resistivity, averaged over three axes.", "by_method": {"r²SCAN": {"Hall_coefficient_1e-10_m3_C": {"field along a": 12.2, "field along b": 0.88, "field along c": 1.77, "mean": 4.95}, "resistivity_uohm_cm": {"along a": 14.8, "along b": 40.9, "along c": 34.9, "mean": 24.8}, "mean_free_path_nm": 5.24, "Hall_mobility_cm2_V_s": 20.0, "cell_lengths_A": [3.25, 10.82, 4.271]}, "PBEsol": {"Hall_coefficient_1e-10_m3_C": {"field along a": 10.8, "field along b": 0.686, "field along c": 1.49, "mean": 4.31}, "resistivity_uohm_cm": {"along a": 16.4, "along b": 48.7, "along c": 39.0, "mean": 28.0}, "mean_free_path_nm": 4.58, "Hall_mobility_cm2_V_s": 15.0, "cell_lengths_A": [3.216, 10.794, 4.262]}, "RPBE": {"Hall_coefficient_1e-10_m3_C": {"field along a": 11.1, "field along b": 0.563, "field along c": 1.83, "mean": 4.5}, "resistivity_uohm_cm": {"along a": 16.9, "along b": 47.9, "along c": 39.6, "mean": 28.5}, "mean_free_path_nm": 4.61, "Hall_mobility_cm2_V_s": 16.0, "cell_lengths_A": [3.279, 10.958, 4.329]}}, "the_resistivity's_lab_check": "This method missed its lab check. At room temperature the main method differed from the measured phonon-limited resistivities of 10 compounds by a factor of 1.6 on average (7 too low). Studies of one compound can differ by 70%. It differed from 16 less certain values, most of which include defects' resistance, by a factor of 1.9 on average (15 too low)."}, "Hall_coefficient_at_295_K_for_assumed_scattering_1e-10_m3_C": {"r²SCAN": {"equal_mean_free_paths": {"field along a": 12.3, "field along b": 1.22, "field along c": 2.04, "mean": 5.18}, "equal_relaxation_times": {"field along a": 10.7, "field along b": 0.744, "field along c": 0.999, "mean": 4.16}}, "PBEsol": {"equal_mean_free_paths": {"field along a": 11.8, "field along b": 1.18, "field along c": 2.06, "mean": 5.01}, "equal_relaxation_times": {"field along a": 10.3, "field along b": 0.617, "field along c": 1.06, "mean": 3.98}}, "LAK": {"equal_mean_free_paths": {"field along a": 11.9, "field along b": 1.18, "field along c": 2.06, "mean": 5.04}, "equal_relaxation_times": {"field along a": 10.4, "field along b": 0.772, "field along c": 0.993, "mean": 4.05}}, "HSE06": {"equal_mean_free_paths": {"field along a": 13.2, "field along b": 1.18, "field along c": 1.83, "mean": 5.42}, "equal_relaxation_times": {"field along a": 11.6, "field along b": 0.716, "field along c": 1.03, "mean": 4.44}}, "r²SCAN with spin–orbit coupling": {"equal_mean_free_paths": {"field along a": 12.8, "field along b": 1.41, "field along c": 2.02, "mean": 5.4}, "equal_relaxation_times": {"field along a": 10.4, "field along b": 0.874, "field along c": 0.957, "mean": 4.07}}}, "its_mean_for_equal_paths": {"sign": "All 5 methods with a value have it positive, though they share that assumption.", "range_across_methods_1e-10_m3_C": 0.41, "as_percent_of_their_mean_size": 7.9}, "from_that_mean": {"r²SCAN": {"sign": "as of holes", "Hall_density_1e22_per_cm3": 1.2, "Hall_density_per_atom": 0.226, "Hall_mobility_for_each_nm_of_path_cm2_V_s": 4.11}, "PBEsol": {"sign": "as of holes", "Hall_density_1e22_per_cm3": 1.25, "Hall_density_per_atom": 0.234, "Hall_mobility_for_each_nm_of_path_cm2_V_s": 3.95}, "LAK": {"sign": "as of holes", "Hall_density_1e22_per_cm3": 1.24, "Hall_density_per_atom": 0.233, "Hall_mobility_for_each_nm_of_path_cm2_V_s": 4.03}, "HSE06": {"sign": "as of holes", "Hall_density_1e22_per_cm3": 1.15, "Hall_density_per_atom": 0.216, "Hall_mobility_for_each_nm_of_path_cm2_V_s": 4.23}, "r²SCAN with spin–orbit coupling": {"sign": "as of holes", "Hall_density_1e22_per_cm3": 1.16, "Hall_density_per_atom": 0.217, "Hall_mobility_for_each_nm_of_path_cm2_V_s": 4.25}}, "by_band_in_r²SCAN_for_equal_paths": {"about": "The bands near the Fermi level, upwards in energy, but for those with next to no part. Two that a screw axis sticks together on a face of the zone count as one.", "bands": [{"percent_of_the_conductivity": 26.2, "part_of_the_mean_Hall_coefficient_1e-10_m3_C": 2.66}, {"percent_of_the_conductivity": 73.6, "part_of_the_mean_Hall_coefficient_1e-10_m3_C": 2.69}, {"percent_of_the_conductivity": 0.3, "part_of_the_mean_Hall_coefficient_1e-10_m3_C": -0.164}]}, "magnetoresistance": {"about": "The rise of the resistivity in a field, in % and to no finer than 0.001, for equal paths. It depends only on the field times the path. A mean is over fields and currents along x, y and z. These values have no lab check.", "transverse_mean": {"r²SCAN": {"100 T nm": 1.1, "1000 T nm": 30.0}, "PBEsol": {"100 T nm": 1.2, "1000 T nm": 31.0}, "LAK": {"100 T nm": 1.1, "1000 T nm": 30.0}, "HSE06": {"100 T nm": 0.95, "1000 T nm": 28.0}, "r²SCAN with spin–orbit coupling": {"100 T nm": 0.98, "1000 T nm": 29.0}}, "longitudinal_mean": {"r²SCAN": {"100 T nm": 0.56, "1000 T nm": 11.0}, "PBEsol": {"100 T nm": 0.55, "1000 T nm": 11.0}, "LAK": {"100 T nm": 0.55, "1000 T nm": 12.0}, "HSE06": {"100 T nm": 0.49, "1000 T nm": 12.0}, "r²SCAN with spin–orbit coupling": {"100 T nm": 0.48, "1000 T nm": 11.0}}, "in_r²SCAN_at_100_T_nm": {"field along x": {"current along x": 0.23, "current along y": 1.0, "current along z": 1.3}, "field along y": {"current along x": 0.26, "current along y": 0.53, "current along z": 1.9}, "field along z": {"current along x": 0.34, "current along y": 1.8, "current along z": 0.92}}}, "Fermi_surface": {"r²SCAN": {"rho_lambda_1e-16_ohm_m2": {"along a": 7.08, "along b": 21.3, "along c": 20.0, "mean": 12.6}, "mean_speed_1e5_m_s": 5.99, "ballistic_conductance_1e15_S_m2": {"(001)": 0.432, "(100)": 0.831, "(010)": 0.41, "(110)": 0.813, "(101)": 0.743, "(011)": 0.428, "(111)": 0.73}}, "PBEsol": {"rho_lambda_1e-16_ohm_m2": {"along a": 7.09, "along b": 21.6, "along c": 20.2, "mean": 12.7}, "mean_speed_1e5_m_s": 5.5, "ballistic_conductance_1e15_S_m2": {"(001)": 0.429, "(100)": 0.83, "(010)": 0.41, "(110)": 0.812, "(101)": 0.74, "(011)": 0.425, "(111)": 0.727}}, "LAK": {"rho_lambda_1e-16_ohm_m2": {"along a": 7.07, "along b": 21.1, "along c": 19.6, "mean": 12.5}, "mean_speed_1e5_m_s": 6.27, "ballistic_conductance_1e15_S_m2": {"(001)": 0.441, "(100)": 0.834, "(010)": 0.409, "(110)": 0.816, "(101)": 0.747, "(011)": 0.436, "(111)": 0.733}}, "HSE06": {"rho_lambda_1e-16_ohm_m2": {"along a": 7.13, "along b": 22.5, "along c": 20.2, "mean": 12.8}, "mean_speed_1e5_m_s": 7.03, "ballistic_conductance_1e15_S_m2": {"(001)": 0.427, "(100)": 0.822, "(010)": 0.392, "(110)": 0.804, "(101)": 0.737, "(011)": 0.422, "(111)": 0.723}}, "r²SCAN with spin–orbit coupling": {"rho_lambda_1e-16_ohm_m2": {"along a": 7.08, "along b": 21.6, "along c": 20.7, "mean": 12.7}, "mean_speed_1e5_m_s": 5.89, "ballistic_conductance_1e15_S_m2": {"(001)": 0.421, "(100)": 0.829, "(010)": 0.404, "(110)": 0.811, "(101)": 0.739, "(011)": 0.417, "(111)": 0.725}}}, "at_0_K": {"Hall_coefficient_1e-10_m3_C": {"r²SCAN": {"equal_mean_free_paths": {"field along a": 13.2, "field along b": 1.29, "field along c": 2.27, "mean": 5.6}, "equal_relaxation_times": {"field along a": 11.1, "field along b": 0.862, "field along c": 0.994, "mean": 4.3}}}, "largest_change_of_a_component_with_finer_meshes_and_sheets_in_r²SCAN": {"equal_mean_free_paths": {"1e-10_m3_C": 0.027, "percent_of_the_largest_component": 0.2}, "equal_relaxation_times": {"1e-10_m3_C": 0.02, "percent_of_the_largest_component": 0.2}}}, "copper_calculated_likewise": {"Hall_coefficient_at_295_K_1e-10_m3_C": {"with_the_phonons'_scattering": {"r²SCAN": -0.399, "PBEsol": -0.389, "RPBE": -0.477}, "equal_mean_free_paths": {"r²SCAN": -0.357, "PBEsol": -0.358, "LAK": -0.35, "HSE06": -0.375}, "equal_relaxation_times": {"r²SCAN": -0.452, "PBEsol": -0.453, "LAK": -0.444, "HSE06": -0.472}}, "transverse_magnetoresistance_at_100_T_nm_percent": {"r²SCAN": 0.027, "PBEsol": 0.027, "LAK": 0.027, "HSE06": 0.028}}, "structure_in_r²SCAN": {"conventional_cell": {"lengths_A": [3.2501, 10.82, 4.2713], "angles_deg": [90.0, 90.0, 90.0]}, "primitive_vectors_A": [[1.6251, -5.41, 0.0], [1.6251, 5.41, 0.0], [0.0, 0.0, 4.2713]], "fractional_sites": [["Hf", 0.8372, 0.1628, 0.25], ["Hf", 0.1628, 0.8372, 0.75], ["Al", 0.5702, 0.4298, 0.25], ["Al", 0.4298, 0.5702, 0.75]]}, "notes_on_the_results": {"doubts": ["In HSE06 the program warned of a possible lower state, with a gap or unpaired spins, though true metals can get that warning too. None was searched for.", "In r²SCAN its ρλ differs 3-fold between directions, so a polycrystal's Hall coefficient can lie far from this mean."]}, "run_times": ["r²SCAN relaxation of the crystal, with a search for lower electronic states, in our DFT code (4 atoms): 116 s on 16 vCPUs (AMD EPYC).", "r²SCAN Fermi sheets at 295 K, with their orbits in a magnetic field, in our DFT code (4 atoms): 115 s on 16 vCPUs (AMD EPYC).", "r²SCAN Fermi sheets at 0 K, with their orbits in a magnetic field, in our DFT code, 2 runs (4 atoms): 23 to 84 s each on 16 vCPUs (Intel Xeon).", "PBEsol Fermi sheets at 295 K, with their orbits in a magnetic field, in our DFT code (4 atoms): 103 s on 16 vCPUs (Intel Xeon).", "LAK Fermi sheets at 295 K, with their orbits in a magnetic field, in our DFT code (4 atoms): 119 s on 16 vCPUs (Intel Xeon).", "HSE06 Fermi sheets at 295 K, with their orbits in a magnetic field, in our DFT code (4 atoms): 127 s on 16 vCPUs (Intel Xeon).", "r²SCAN with spin–orbit coupling Fermi sheets at 295 K, with their orbits in a magnetic field, in our DFT code (4 atoms): 141 s on 16 vCPUs (Intel Xeon).", "r²SCAN phonons and their Hall coefficient, in our DFT code (4 atoms): 2,484 s on 32 vCPUs (AMD EPYC 9755).", "PBEsol relaxation of the crystal, with a search for lower electronic states, in our DFT code (4 atoms): 92 s on 32 vCPUs (AMD EPYC).", "PBEsol phonons and their Hall coefficient, in our DFT code (4 atoms): 868 s on 32 vCPUs (Intel Xeon).", "RPBE relaxation of the crystal, with a search for lower electronic states, in our DFT code (4 atoms): 88 s on 32 vCPUs (AMD EPYC).", "RPBE phonons and their Hall coefficient, in our DFT code (4 atoms): 1,576 s on 32 vCPUs (Intel Xeon)."]}